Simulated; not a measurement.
{"formula": "Sr6IrAu", "space_group": "C2/m", "property": "one free layer's structure and bands, and the energy to peel it off the crystal", "method": {"name": "r²SCAN+rVV10", "program": "dft", "known_error": "In our tests its exfoliation energies lay within the wide scatter of measurements for three crystals and 35% under the one measurement for a fourth, and of gapless layers only graphene has been compared, whose work function it put 0.3 eV too low."}, "notes": ["The layer's values leave out spin–orbit coupling.", "The layer was relaxed with about 14 Å of vacuum between its images, keeping its symmetry, and wasn't tested for distortions or unstable vibrations. Its cell is converged to about 0.3% by its stress, with any steps made between relaxations in fixed cells.", "The space group and the ground state are the bulk crystal's, as are the sizes of the errors in the later notes, though their warnings about the method hold for the layer too."], "caution": "Some of these results are doubtful; see the notes after them.", "values": {"exfoliation_energy_meV_per_Å2": 40.2, "exfoliation_energy_meV_per_atom": 268, "layer_band_gap_eV": 0.0, "layer_states_at_fermi_level_per_eV_per_atom": 0.48, "layer_work_function_eV": 2.33, "layer_magnetic_order": "none", "layer_thickness_between_outermost_nuclei_Å": 3.95, "layer_strain_when_freed_percent": {"least": -1.6, "greatest": 2.0}, "layer_spacing_in_the_crystal_Å": 6.45, "shortest_contact_between_layers_Å": 4.39}, "structure": {"free_layer": {"layer_group_in_its_standard_setting": "cmmm", "cell": {"a": 7.45, "b": 7.45, "gamma": 105.28}, "columns": ["element", "x", "y", "height_Å"], "atoms": [["Sr", 0.2361, 0.2361, -1.974], ["Sr", 0.7639, 0.7639, -1.974], ["Sr", 0.244, 0.756, 0.0], ["Sr", 0.756, 0.244, 0.0], ["Sr", 0.2361, 0.2361, 1.974], ["Sr", 0.7639, 0.7639, 1.974], ["Ir", 0.0, 0.0, 0.0], ["Au", 0.5, 0.5, 0.0]], "relaxed_in": "r²SCAN+rVV10"}, "bulk_crystal": {"cell": {"a": 7.482, "b": 12.894, "c": 7.465, "beta": 107.25}, "sites": [["Sr", "4i", 0.2471, 0, 0.7628], ["Sr", "8j", 0.2319, 0.1582, 0.2416], ["Ir", "2a", 0, 0, 0], ["Au", "2d", 0, 0.5, 0.5]], "relaxed_in": "r²SCAN+rVV10", "starting_structure": "a calculated one from the Alexandria database"}}, "ground_state": {"method": "r²SCAN+rVV10", "program": "dft", "energy_above_hull_meV_per_atom": 29, "magnetic_order": "none"}, "notes_on_the_results": {"notes": ["Those differ slightly, which adds to the error of any difference between the runs, and can by itself fail a check.", "The shortest contact between the crystal's layers is Sr–Sr, which may be partly a chemical bond, unlike those in the van der Waals crystals of our tests."]}, "run_times": {"this_property": ["r²SCAN+rVV10 single point, 5 runs (8 atoms, 704 k-points): 33 to 45 s each on 16 vCPUs (AMD EPYC), summing to 3.1 min.", "r²SCAN+rVV10 single point (8 atoms, 64 k-points, cell with vacuum): 28 s on 4 vCPUs (AMD EPYC).", "r²SCAN+rVV10 single point, 3 runs (8 atoms, 64 k-points, cell with vacuum): from 25 s to 1.7 min (spin-polarised) on 16 vCPUs (AMD EPYC), summing to 3.5 min.", "r²SCAN+rVV10 relaxation in a fixed cell, 2 runs (8 atoms, 64 k-points, cell with vacuum): 82 s (4 steps) and 2.1 min (6 steps) on 16 vCPUs (AMD EPYC).", "r²SCAN+rVV10 relaxation in a fixed cell, 3 runs (8 atoms, 64 k-points, cell with vacuum): from 18 s (3 steps) to 22 s (4 steps) on 16 vCPUs (AMD EPYC), summing to 59 s.", "r²SCAN+rVV10 single point with band energies (8 atoms, 64 k-points, bands at 68 k-points, cell with vacuum): 25 s on 16 vCPUs (AMD EPYC).", "Together these used 3.1 vCPU-hours."]}}